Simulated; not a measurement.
{"formula": "Li6CoFe(CO3)2(PO4)2", "space_group": "Pm", "property": "effective masses", "method": {"name": "r²SCAN+U without spin–orbit coupling or phonons, as the bare bands' conductivity masses, averaged over each edge's carriers at 300 K", "program": "The DFT code and BoltzTraP2 26.3.1"}, "notes": ["A carrier's mass is the harmonic mean over directions.", "The distance to the next band is the least at one k-point, among the states within 0.1 eV of the edge.", "The moments are held in their order, which a real crystal may have lost at 300 K. Another order, even of nearly the same energy, can halve or double a heavy mass.", "Values are capped at 50 mₑ. A heavier mass is only rough, and the interpolation's noise can make it far too light.", "These masses can depend strongly on the U, and with the same U two codes differed by a quarter in one of our tests. Real carriers in such a crystal may hop as small polarons, which are left out.", "The remaining notes are on the crystal's structure and ground state.", "In our tests on oxides, the gap in r²SCAN with a U missed measured ones by 0.5 eV on average, and was about as often too wide as too narrow.", "r²SCAN+U can choose the wrong magnetic order, or give one to a crystal that really has none."], "caution": "Some of these results are doubtful; see the notes after them.", "structure": {"cell": {"a": 4.942, "b": 6.345, "c": 8.45, "beta": 96.78}, "sites": [["Li", "1a", 0, 0, 0], ["Li", "1b", 0.3967, 0.5, 0.2072], ["Li", "2c", 0.4693, 0.2377, 0.8309], ["Li", "2c", 0.9312, 0.2672, 0.3762], ["Co", "1a", 0.4147, 0, 0.4336], ["Fe", "1b", 0.9855, 0.5, 0.7718], ["C", "1a", 0.5307, 0, 0.1437], ["C", "1b", 0.8637, 0.5, 0.0663], ["P", "1a", 0.9333, 0, 0.6932], ["P", "1b", 0.4657, 0.5, 0.5112], ["O", "1a", 0.0384, 0, 0.5313], ["O", "1a", 0.2809, 0, 0.1689], ["O", "1a", 0.6026, 0, 0.0025], ["O", "1a", 0.618, 0, 0.6705], ["O", "1a", 0.7124, 0, 0.268], ["O", "1b", 0.1133, 0.5, 0.0407], ["O", "1b", 0.3678, 0.5, 0.6753], ["O", "1b", 0.6794, 0.5, 0.9434], ["O", "1b", 0.7814, 0.5, 0.5311], ["O", "1b", 0.7941, 0.5, 0.208], ["O", "2c", 0.0403, 0.1881, 0.7996], ["O", "2c", 0.356, 0.3117, 0.4062]], "relaxed_in": "r²SCAN+U (U = 2.3 eV on Co and 2.5 eV on Fe)", "starting_structure": "a calculated one from the Alexandria database"}, "values": {"electron_mass_mₑ": "over 50", "electron_masses_by_direction_mₑ": {"along a": "over 50", "along b": "over 50", "normal to the ab plane": "over 50"}, "electron_density_of_states_mass_mₑ": 20, "effective_density_of_conduction_states_at_300_K_per_cm3": 2.3e+21, "distance_to_the_next_conduction_band_of_its_spin_eV": 0.93, "hole_mass_mₑ": 8.9, "hole_masses_by_direction_mₑ": {"along a": 3.0, "normal to the ab plane": "over 50", "along b": "over 50"}, "hole_density_of_states_mass_mₑ": 9.3, "effective_density_of_valence_states_at_300_K_per_cm3": 7.1e+20, "distance_to_the_next_valence_band_of_its_spin_eV": 1.04}, "ground_state": {"method": "r²SCAN+U", "program": "dft", "energy_above_hull_meV_per_atom": 52, "magnetic_order": "antiferromagnetic"}, "notes_on_the_results": {"notes": ["Electrons: 73 mₑ along a, 16000 along b and 23000 normal to the ab plane, with a harmonic mean of 220. Their density-of-states mass, with all bands and valleys, is 20.2 mₑ. At the edge's own wavevector, the next band of its spin lies 0.93 eV higher. Among the states within 0.1 eV of the edge, that vertical distance is no smaller.", "Holes: 2.97 mₑ along a, 28000 normal to the ab plane and 47000 along b, with a harmonic mean of 8.92. Their density-of-states mass, with all bands and valleys, is 9.29 mₑ. At the edge's own wavevector, the next band of its spin lies 1.18 eV lower. Among the states within 0.1 eV of the edge, that vertical distance falls to about 1.04 eV.", "The magnetic cell is twice as large as the crystal's primitive cell. That folds the bands, so the next band can be the same one, brought from another wavevector."], "on_the_method": {"known_error": "We have no test on magnets or on bands as narrow as its electrons' and holes', whose masses depend strongly on the functional and the U, and whose real carriers often hop as small polarons."}}, "run_times": {"this_property": ["r²SCAN+U single point with band energies, 5 runs (52 atoms, 72 k-points, spin-polarised): from 1.7 min (bands at 1 k-point) to 14 min (bands at 320 k-points) on 16 vCPUs (Intel Xeon), summing to 31 min.", "BoltzTraP2, band interpolation and Boltzmann transport (52 atoms, 4 bands, 230 irreducible k-points): 3 s on 4 vCPUs (AMD EPYC).", "Together these used 8.3 vCPU-hours."]}}